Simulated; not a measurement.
{"formula": "ScTaIr2Sb2", "space_group": "Pmn2_1", "property": "dielectric response", "method": {"name": "r²SCAN perturbation theory, at 0 K", "program": "dft"}, "notes": ["In our tests on crystals that have gaps under 1.5 eV and no Pb or Bi, the electronic permittivity was up to 40% off.", "The indices and the reflectance, at normal incidence, hold well below the gap and above the vibrations, and the polarisability is by Clausius and Mossotti's relation. A single permittivity is a mean over directions, and the single index and the reflectance follow from the mean electronic permittivity. The principal indices are listed lowest first, and the birefringence is their spread.", "Tensors have x along a and y in the plane of a and b, and a Born tensor is that of the atom at its site's listed position, with a row for each direction of the field. An element's sites are numbered in the structure's order.", "The listed frequencies are harmonic, at Γ and transverse, with each degenerate set given once. Stability away from Γ wasn't calculated.", "The static permittivity is for a cell that keeps its shape, so it leaves out any part from a piezoelectric strain.", "The values leave out spin–orbit coupling.", "The remaining notes are on the crystal's structure and ground state.", "With spin–orbit coupling a gap in r²SCAN is usually too narrow, so it needn't be nearer the real one than the gap without."], "caution": "Some of these results are doubtful; see the notes after them.", "values": {"static_permittivity": 21.4, "electronic_permittivity": 15.1, "ionic_permittivity": 6.26, "refractive_index": 3.88, "principal_refractive_indices": [3.882, 3.883, 3.887], "birefringence": 0.006, "reflectance_below_the_gap": 0.349, "electronic_polarisability_Å3_per_formula_unit": 24.0, "static_permittivity_tensor": [[21.3, 0, 0], [0, 21.5, 0], [0, 0, 21.3]], "electronic_permittivity_tensor": [[15.1, 0, 0], [0, 15.1, 0], [0, 0, 15.1]], "born_charges_e": [{"site": "Sc", "mean": 2.47, "tensor": [[2.37, 0, 0], [0, 2.71, -0.22], [0, 0, 2.33]]}, {"site": "Ta", "mean": 3.42, "tensor": [[3.63, 0, 0], [0, 3.1, 0.1], [0, -0.05, 3.51]]}, {"site": "Ir1", "mean": -5.39, "tensor": [[-5.49, 0, 0], [0, -5.1, 0.59], [0, 0.22, -5.58]]}, {"site": "Ir2", "mean": -4.91, "tensor": [[-4.81, 0, 0], [0, -5.18, -0.52], [0, -0.34, -4.73]]}, {"site": "Sb1", "mean": 2.07, "tensor": [[2.27, 0, 0], [0, 2.08, 0.02], [0, -0.05, 1.86]]}, {"site": "Sb2", "mean": 2.34, "tensor": [[2.03, 0, 0], [0, 2.39, -0.14], [0, -0.08, 2.6]]}], "infrared_active_frequencies_cm-1": [85, 93, 95, 111, 123, 124, 134, 144, 145, 146, 157, 162, 171, 172, 180, 181, 182, 185, 189, 199, 206, 208, 247, 249, 249, 259, 271], "permittivity_that_each_adds": [0.0, 0.1, 0.0, 0.0, 0.04, 0.0, 0.03, 0.0, 0.06, 0.11, 0.0, 0.04, 0.45, 0.03, 1.14, 1.4, 0.03, 0.61, 0.35, 1.19, 0.06, 0.05, 0.1, 0.24, 0.18, 0.02, 0.04], "other_optical_frequencies_cm-1": [84, 108, 136, 169, 186, 258], "highest_polar_longitudinal_frequency_cm-1": 273}, "structure": {"cell": {"a": 4.419, "b": 8.841, "c": 6.244}, "sites": [["Sc", "2a", 0, 0.1243, 0], ["Ta", "2a", 0, 0.623, 0.013], ["Ir", "2a", 0, 0.3865, 0.2726], ["Ir", "2a", 0, 0.8612, 0.2415], ["Sb", "2a", 0, 0.12, 0.4972], ["Sb", "2a", 0, 0.6315, 0.5181]], "relaxed_in": "r²SCAN", "starting_structure": "a calculated one from the Open Quantum Materials Database"}, "ground_state": {"method": "r²SCAN", "program": "dft", "energy_above_hull_meV_per_atom": 0, "magnetic_order": "none"}, "notes_on_the_results": {"notes": ["The k-mesh may be coarse for the vibrations. It wasn't refined further, since a small error in their forces would change the static permittivity by under 4%.", "The least direct gap is only 1.18 eV in r²SCAN, whose gaps are usually too narrow, so the electronic permittivity and the figures that grow with it may be too large. In our tests r²SCAN's ε∞ was 7% above measurement in GaAs, but 29% in Cu₂O, whose band edge has d states.", "Of the 6.26 that the ions add to the mean permittivity, 1.40 comes from the vibration at 181 cm⁻¹ (kinetic energy 45% Ir, 32% Sb and 20% Ta), 1.19 from that at 199 cm⁻¹ (40% Ir, 31% Sb and 23% Ta) and 1.14 from that at 180 cm⁻¹ (48% Ir, 36% Sb and 14% Ta). The lowest vibration that adds 0.1 or more is at 93 cm⁻¹ (47% Ir, 30% Sb and 17% Ta), and adds 0.10. The polar vibrations' mean frequency, weighted by what each adds and taken over inverse squares, is 182 cm⁻¹.", "The lowest optical vibration's kinetic energy is 64% Ir, 21% Sb and 12% Ta, and the highest one's 79% Sc and 18% Sb.", "The remaining notes are on the crystal's structure and ground state.", "Without spin–orbit coupling, a narrow gap in r²SCAN of a compound of Sb, Te, Hg or Tl can be too wide as well as too narrow."], "on_the_method": {"known_error": "In our tests against measurements, in r²SCAN, electronic permittivities over 5, in transition metals' compounds, were typically 16% too high (12 crystals), and static ones from 20 to 40 were 16% off (20, mostly measured at room temperature)."}}, "run_times": {"this_property": ["r²SCAN DFPT Γ-point phonons, permittivity and Born charges with their ground state (12 atoms, 96 k-points, further k-points of its own for the field's response): 3.5 min on 16 vCPUs (Intel Xeon)."]}}